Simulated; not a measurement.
{"subject": "A step of wet etching: the Zr–N bond of Zr(OH)₃–NHZr(OH)₃, attacked in water by water, with 3 further water molecules", "context": "The cluster is a free molecule that stands for one site of the oxidised surface of a nitride of Zr, with no lattice to hold it. A metal starts with at most four neighbours here, fewer than it has in many solids, and so may react far more easily than its film. Its levels include its uptake of water, which is taken to be fast, so they aren't like for like with a nonmetal's. It can take up only the case's own few waters, which it shares with any second metal, so it may still have too few. The etchant is met in rinses and every aqueous bath. Clusters and etchants are crossed systematically, so this needn't be a workable etch, and one step's rate isn't a film's etch rate.", "cluster_smiles": "[OH][Zr]([OH])([OH])[NH:2][Zr:1]([OH])([OH])[OH]", "etchant_smiles": "[OH2:3]", "numbered_atoms": "1 is the centre, 2 leaves it, and 3 or an atom like it attacks. Protons on N, O, S and halogens are free to move, so the names are of the starting forms.", "total_charge": 0, "method": {"search": "A learned potential (OrbMol-v2), with a correction for the solvent that we fitted to DFT, searched at random for the complexes, intermediates and saddles, with protons passing directly or by way of the other molecules. It kept only paths on which the named etchant breaks the named bond, though a water may bind the centre too, and which leave the cluster's other bonds whole. So an attack by another of the molecules, on another bond or on a capping group may be faster. It also left out structures with a further bridge to a metal, which can be much lower. Most of that search ran on a quicker network that we taught to copy the potential, which then refined the lowest. A second search tried more of the waters on each metal, and other ways of sharing them and their protons, at the minima and saddles of the likelier paths, and a third did so again at those that then seemed to decide the barrier. DFT converged those that seemed clearly lower, and ωB97M-V chose among them. B3LYP-D4 binds each of a metal's ligands about 10 kJ/mol more weakly than ωB97M-V. That, and its liking for H₃O⁺, were then allowed for in choosing those forms, the paths and the side wells. All structures are closed shells, so no path by way of radicals, or of the solid's own electrons and holes, was searched.", "structures_and_vibrations": "B3LYP-D4 in PySCF, in a C-PCM continuum of water with SMD's radii (but at least 2 Å for metals), then converged the lowest candidates, followed each saddle downhill to both its ends by relaxations in short steps, and gave the vibrations, by differences of its forces. Its basis is def2-SVP on H to F, and def2-TZVP on heavier atoms without the main groups' f functions, with diffuse functions on N, chalcogens and halogens. Every structure, vibration and energy here is from DFT or beyond. ", "energies": "Final energies are single points by PySCF, in the def2-TZVPD basis with density fitting, in SMD's continuum of water at 25 °C, with SMD18's radii for Br and I and at least 2 Å for each metal. Elements past Kr have def2's scalar-relativistic core potentials, and there is no other relativity, no spin–orbit coupling and no counterpoise correction. The second continuum is C-PCM, with 1.2 times the van der Waals radii (1.32 Å for H, and at least 2.4 Å for metals) and no surface tensions. The values in a vacuum are on the same structures. There most ions with two or more negative charges don't bind their last electrons, which only the basis holds in. CCSD(T) is a composite estimate of its basis limit in a vacuum, with ωB97M-V's solvation energy added: Hartree–Fock in quadruple zeta, MP2's correlation extrapolated from triple and quadruple zeta (both by PySCF), and Psi4's DLPNO-CCSD(T) less its local MP2 in triple zeta, with its normal cut-offs, but for a tight one on pairs and looser ones on triples. The bases are jun-cc-pV(n+d)Z for H, B to F and Al to Cl, cc-pwCVnZ for the d block, and aug-cc-pwCVnZ less its highest diffuse shell for the heavier p block, with core potentials from Cu on. The d block's outer cores and the heavier p block's d shells are correlated, and other cores are frozen. On 14 small reactions of ours, the local approximation was 0.014 eV (0.6% of their mean size) from canonical CCSD(T) on average, and at most 0.04 eV (3%), and bound every complex a little too weakly.", "charges_and_bond_orders": "Charges, Wiberg's bond orders (both in intrinsic atomic orbitals) and frontier levels are ωB97M-V's in SMD. Atoms are numbered by their lines in that point's own structure, and angles are in degrees.", "free_energies": "A free energy adds to each method's energy the zero-point and thermal terms of a rigid rotor and harmonic oscillator, with Grimme's free-rotor entropy for soft modes, at 1 mol/L. Each state is the lowest arrangement that was found for it, with no symmetry number or entropy of conformers, so values are for one bond. Changes of conformer and of hydrogen bonds, the moves of protons away from an intermediate's centre or within the reactants' and products' complexes, and a metal's uptake of water are all taken to be fast.", "barriers_and_rates": "The barrier is the largest rise in free energy along the path, from the separate reactants, their complex, or any intermediate that is reached before that rise's top. B3LYP-D4, with estimated thermal terms, judges which minima off the path are so reached. But where such a minimum seemed deep enough to raise the barrier, and its way in lay within about 30 kJ/mol of that top, ωB97M-V at 25 °C settles it for all methods. Every method's barrier is along the path that is lowest by ωB97M-V, which needn't be its own lowest. Rates are Eyring's, with no tunnelling or recrossing. The continuum is that of pure water at 25 °C at every temperature, which is a rough stand-in for a hot or concentrated bath, and its own entropy is counted in the energy. Bringing molecules together costs a gas's entropy here, so a barrier from the separate reactants probably grows too fast with temperature, by roughly 15 kJ/mol in 100 K, and these rates give no reliable activation energy."}, "known_errors": "These calculations missed their check against measurements, in every method. On 31 measured rates of molecules in water, ωB97M-V's barriers are 13 kJ/mol (17%) off on average, which is over a hundredfold in rate. It orders 49 of 53 clearly different pairs of molecules' rates rightly, but its differences are about as far off as the measured ones are large. Against 19 etch rates of Si, Ge and their compounds, each taken as one site's barrier, it's 27 kJ/mol (30%) off, and orders only 16 of 21 clear pairs rightly, so it doesn't predict selectivities. Its 22 activation energies are 30 kJ/mol (51%) too low on average. No molecule tested an oxidation, fluoride's attack on Si, or any bond of Si or Ge but Si–O, and nothing tested HfO₂, ZrO₂, a low-k film or any III–V compound but AlN. For metals, ωB97M-V's barriers are 15 kJ/mol (29%) too low on average for eight exchanges on dissolved Al and Ga. Against nine etch rates of metals' oxides they are 44 (54%) too low, and order only 8 of 14 clear pairs rightly. In our own tests, three new searches in place of the one, with an earlier and less thorough way of following them up, moved 102 barriers by 4 kJ/mol (6%) on average, 13 of them by over 10, and by at most 26. Converging and vibrating the structures again in a triple-zeta basis on every atom moved 21 smaller cases' barriers by 1.2 kJ/mol (1.4%) on average, and by at most 4. The forces leave out the grid's response. Adding it, on a finer grid, moved 34 structures' free energies by 0.3 kJ/mol on average (0.4% of a typical barrier), and by at most 3.", "separate_reactants": {"about": "The zero of every level is the cluster alone at 1 mol/L, and the etchant together with its waters at 13.8 mol/L, which is pure water's 55.3 shared among such clusters, each in the continuum. The cluster's form has NH₂(Zr)(Zr) and O(Zr) in place of the named form's NH(Zr)(Zr) and OH(Zr), since none was found that is clearly lower by ωB97M-V. Its metal has taken up no more water there, so the other levels include any that it then binds.", "cluster": {"centre": "Zr6", "centre's_charge": 1.72, "centre's_neighbours": [{"atoms": "Zr6–N5", "group": "NH₂(Zr), which leaves", "length_ang": 2.279, "bond_order": 0.47, "charge": -0.98, "hydrogen_bonds_accepted": 0}, {"atoms": "Zr6–O7", "group": "OH", "length_ang": 2.017, "bond_order": 0.82, "charge": -0.89, "hydrogen_bonds_accepted": 0, "angle_from_the_leaving_atom": 110}, {"atoms": "Zr6–O8", "group": "O", "length_ang": 1.844, "bond_order": 1.51, "charge": -0.93, "hydrogen_bonds_accepted": 1, "angle_from_the_leaving_atom": 101}, {"atoms": "Zr6–O9", "group": "OH", "length_ang": 2.02, "bond_order": 0.82, "charge": -0.89, "hydrogen_bonds_accepted": 0, "angle_from_the_leaving_atom": 112}], "highest_filled_eV": -10.32, "lowest_empty_eV": 0.493}, "etchant_with_its_waters": {"molecules": "4 H₂O", "highest_filled_eV": -11.552}}, "mechanism": "hydrolysis, in which the metal's uptake of water isn't counted as a step of its own", "lowest_path_found": [{"point": "the reactants' complex", "molecules": "Zr₂H₁₅NO₁₀", "free_energy_at_25_C_kJ_per_mol": {"ωB97M-V": -152.4, "PBE0-D3(BJ)": -118.6, "r²SCAN-D4": -140.7, "LC-ωPBE-D3(BJ)": -148.8, "ωB97M-V in C-PCM": -210.7}, "energy_without_thermal_terms_by_ωB97M-V_kJ_per_mol": -199.5, "centre": "Zr6", "centre's_charge": 1.71, "centre's_neighbours": [{"atoms": "Zr6–N5", "group": "NH₂(Zr), which leaves", "length_ang": 2.275, "bond_order": 0.48, "charge": -1.0, "hydrogen_bonds_accepted": 0}, {"atoms": "Zr6–O7", "group": "OH₂", "length_ang": 2.29, "bond_order": 0.33, "charge": -0.73, "hydrogen_bonds_accepted": 0, "angle_from_the_leaving_atom": 76}, {"atoms": "Zr6–O8", "group": "OH", "length_ang": 2.011, "bond_order": 0.85, "charge": -0.87, "hydrogen_bonds_accepted": 0, "angle_from_the_leaving_atom": 94}, {"atoms": "Zr6–O9", "group": "OH", "length_ang": 2.013, "bond_order": 0.84, "charge": -0.87, "hydrogen_bonds_accepted": 0, "angle_from_the_leaving_atom": 92}, {"atoms": "Zr6–O11", "group": "OH₂", "length_ang": 2.32, "bond_order": 0.3, "charge": -0.75, "hydrogen_bonds_accepted": 0, "angle_from_the_leaving_atom": 85}, {"atoms": "Zr6–O13", "group": "OH", "length_ang": 2.022, "bond_order": 0.83, "charge": -0.87, "hydrogen_bonds_accepted": 0, "angle_from_the_leaving_atom": 157}]}, {"point": "held point 1", "what": "No clearly lower saddle was found for this part, in which Zr6–N5 breaks. So B3LYP-D4 held that bond at a series of lengths, and relaxed each structure from its neighbour, starting from an arrangement that the learned potential had searched for. This is that scan's highest point.", "scan's_lengths_ang": [2.29, 2.38, 2.52, 2.68, 2.84, 3.0, 3.17, 3.34], "scan's_B3LYP-D4_energies_above_a_minimum_with_the_bond_whole_kJ_per_mol": [5.8, 4.1, 8.3, 16.8, 27.3, 35.5, 41.5, 45.8], "free_energy_at_25_C_kJ_per_mol": {"ωB97M-V": -98.2, "PBE0-D3(BJ)": -73.3, "r²SCAN-D4": -94.5, "LC-ωPBE-D3(BJ)": -92.6, "ωB97M-V in C-PCM": -143.2}, "energy_without_thermal_terms_by_ωB97M-V_kJ_per_mol": -148.8, "centre": "Zr6", "centre's_charge": 1.77, "centre's_neighbours": [{"atoms": "Zr6–N5", "group": "NH₂(Zr), which leaves", "length_ang": 3.344, "bond_order": 0.05, "charge": -0.97, "hydrogen_bonds_accepted": 1}, {"atoms": "Zr6–O7", "group": "OH", "length_ang": 2.079, "bond_order": 0.63, "charge": -0.86, "hydrogen_bonds_accepted": 1, "angle_from_the_leaving_atom": 72}, {"atoms": "Zr6–O8", "group": "OH", "length_ang": 2.007, "bond_order": 0.83, "charge": -0.9, "hydrogen_bonds_accepted": 0, "angle_from_the_leaving_atom": 60}, {"atoms": "Zr6–O9", "group": "OH", "length_ang": 2.001, "bond_order": 0.87, "charge": -0.86, "hydrogen_bonds_accepted": 0, "angle_from_the_leaving_atom": 169}, {"atoms": "Zr6–O11", "group": "OH₂", "length_ang": 2.279, "bond_order": 0.33, "charge": -0.74, "hydrogen_bonds_accepted": 0, "angle_from_the_leaving_atom": 86}, {"atoms": "Zr6–O13", "group": "OH", "length_ang": 2.009, "bond_order": 0.85, "charge": -0.87, "hydrogen_bonds_accepted": 0, "angle_from_the_leaving_atom": 87}]}, {"point": "the products' complex", "molecules": "ZrH₉NO₅ + ZrH₆O₅", "free_energy_at_25_C_kJ_per_mol": {"ωB97M-V": -193.4, "PBE0-D3(BJ)": -167.4, "r²SCAN-D4": -187.9, "LC-ωPBE-D3(BJ)": -191.8, "ωB97M-V in C-PCM": -247.8}, "energy_without_thermal_terms_by_ωB97M-V_kJ_per_mol": -243.2, "centre": "Zr6", "centre's_charge": 1.78, "centre's_neighbours": [{"atoms": "Zr6–N5", "group": "NH₃(Zr), which leaves", "length_ang": 6.465, "bond_order": 0, "charge": -0.81, "hydrogen_bonds_accepted": 0}, {"atoms": "Zr6–O3", "group": "OH", "length_ang": 2.031, "bond_order": 0.75, "charge": -0.86, "hydrogen_bonds_accepted": 1}, {"atoms": "Zr6–O7", "group": "OH", "length_ang": 2.054, "bond_order": 0.68, "charge": -0.86, "hydrogen_bonds_accepted": 1}, {"atoms": "Zr6–O9", "group": "OH", "length_ang": 2.018, "bond_order": 0.81, "charge": -0.89, "hydrogen_bonds_accepted": 0}, {"atoms": "Zr6–O11", "group": "OH₂", "length_ang": 2.271, "bond_order": 0.34, "charge": -0.74, "hydrogen_bonds_accepted": 0}, {"atoms": "Zr6–O13", "group": "OH", "length_ang": 1.957, "bond_order": 0.99, "charge": -0.81, "hydrogen_bonds_accepted": 0}]}], "barrier": {"at_25_C_kJ_per_mol": {"ωB97M-V": 54.2, "PBE0-D3(BJ)": 45.3, "r²SCAN-D4": 46.2, "LC-ωPBE-D3(BJ)": 56.1, "ωB97M-V in C-PCM": 67.5}, "range_over_the_methods_kJ_per_mol": 22.2, "that_range_as_percent_of_ωB97M-V's_barrier": 41, "by_ωB97M-V_it_runs": "from the reactants' complex to held point 1", "its_parts_by_ωB97M-V_kJ_per_mol": {"energy_in_a_vacuum": 77.1, "the_continuum": -26.4, "zero_point_energy": 0.9, "thermal_enthalpy": -3.3, "minus_T_times_entropy": 5.9}, "the_same_rise_by_the_structures'_B3LYP-D4_kJ_per_mol": 49.4}, "rates": [{"celsius": 25, "barrier_by_ωB97M-V_kJ_per_mol": 54.2, "log10_of_the_rate_per_second_in_pure_water": {"ωB97M-V": 3.3, "PBE0-D3(BJ)": 4.9, "r²SCAN-D4": 4.7, "LC-ωPBE-D3(BJ)": 3.0, "ωB97M-V in C-PCM": 1.0}}, {"celsius": 80, "barrier_by_ωB97M-V_kJ_per_mol": 55.4, "log10_of_the_rate_per_second_in_pure_water": {"ωB97M-V": 4.7, "PBE0-D3(BJ)": 6.0, "r²SCAN-D4": 5.9, "LC-ωPBE-D3(BJ)": 4.4, "ωB97M-V in C-PCM": 2.7}}, {"celsius": 160, "barrier_by_ωB97M-V_kJ_per_mol": 57.4, "log10_of_the_rate_per_second_in_pure_water": {"ωB97M-V": 6.0, "PBE0-D3(BJ)": 7.1, "r²SCAN-D4": 7.0, "LC-ωPBE-D3(BJ)": 5.8, "ωB97M-V in C-PCM": 4.4}}], "net_reaction": {"about": "That bond's reaction with the neutral reagent, between separate molecules in the continuum with no explicit water, each at 1 mol/L but for water, which is pure. The form of [OH][Zr]([OH])([OH])[NH][Zr]([OH])([OH])[OH] that is used has NH₂(Zr)(Zr) and O(Zr) in place of the named form's NH(Zr)(Zr) and OH(Zr), since none was found that is clearly lower by ωB97M-V. The form of [NH2][Zr]([OH])([OH])[OH] that is used has NH₃(Zr) and O(Zr) in place of the named form's NH₂(Zr) and OH(Zr), since none was found that is clearly lower by ωB97M-V. Against eight measured equilibria, ωB97M-V's net reactions are 28 kJ/mol (109%) too favourable for the four in which HF replaces a borate's OH, and 6 (47%) off on average for the rest.", "smiles": "O + [OH][Zr]([OH])([OH])[NH][Zr]([OH])([OH])[OH] >> [NH2][Zr]([OH])([OH])[OH] + [OH][Zr]([OH])([OH])[OH]", "free_energy_at_25_C_kJ_per_mol": {"ωB97M-V": -75.2, "PBE0-D3(BJ)": -70.0, "r²SCAN-D4": -73.9, "LC-ωPBE-D3(BJ)": -73.9, "CCSD(T)": -74.9, "ωB97M-V in C-PCM": -82.9}, "energy_without_thermal_terms_by_ωB97M-V_kJ_per_mol": -47.3}, "starts_in_the_search": 12039, "doubts": ["Some of these results are doubtful; see the notes after them."], "series": ["M(OH)₃–NHM(OH)₃, in which what changes is the element M", "Zr(OH)₃–NHZr(OH)₃ with each etchant"], "structures_ang": {"the separate cluster": ["O -0.404 -3.566 0.684", "Zr -0.203 -1.838 -0.260", "O 1.083 -1.861 -1.751", "O -1.962 -1.108 -0.717", "N 0.526 -0.231 1.050", "Zr 0.048 1.862 0.284", "O 1.466 2.462 -1.020", "O -1.546 1.562 -0.593", "O -0.195 3.187 1.789", "H 0.190 -4.330 0.630", "H 1.026 -1.439 -2.622", "H 0.091 -0.322 1.978", "H 1.539 -0.306 1.209", "H 1.348 2.499 -1.980", "H -1.959 -0.107 -0.762", "H -1.048 3.538 2.081"], "the reactants' complex": ["O -0.273 1.785 -2.961", "Zr 0.585 1.451 -1.161", "O 1.589 -0.294 -1.602", "O 0.863 1.693 0.917", "N -1.018 -0.050 -0.424", "Zr -0.931 -1.743 1.094", "O 0.549 -2.373 -0.536", "O -1.874 -0.701 2.533", "O -2.560 -2.623 0.305", "O -0.945 3.150 -0.627", "O 0.941 -0.644 1.913", "O 2.178 2.683 -1.459", "O -0.167 -3.365 2.029", "H -0.943 2.404 -3.279", "H 2.408 -0.321 -2.115", "H 1.442 2.391 1.252", "H -1.806 0.521 -0.098", "H 1.040 -1.611 -1.002", "H -1.478 -0.079 3.159", "H -2.768 -3.564 0.227", "H -1.359 -0.478 -1.292", "H -1.725 3.313 -1.181", "H 1.791 -1.052 1.692", "H -1.235 3.239 0.295", "H 1.211 -3.037 -0.292", "H 0.988 0.323 1.577", "H 0.614 -3.910 1.871", "H 2.886 2.894 -0.835"], "held point 1": ["O -0.896 0.359 1.796", "Zr -0.927 -1.498 0.833", "O -2.924 -1.715 1.023", "O 1.334 -1.123 0.526", "N -1.022 -0.850 -1.173", "Zr 0.468 2.122 -1.531", "O 1.954 0.710 -1.179", "O -1.518 2.013 -1.264", "O 1.076 4.028 -1.520", "O -0.194 -2.050 3.033", "O 0.569 2.156 0.746", "O -0.559 -3.483 0.645", "O 0.523 1.733 -3.501", "H -0.015 1.445 1.210", "H -3.538 -0.990 1.204", "H 1.617 -0.410 -0.146", "H -1.850 -1.032 -1.743", "H 2.379 0.318 -1.957", "H -1.714 1.059 -1.128", "H 1.571 4.443 -2.241", "H -0.212 -0.875 -1.795", "H 0.264 -1.381 3.565", "H 1.453 2.085 1.138", "H 0.273 -2.886 3.192", "H 1.852 -1.915 0.319", "H -0.973 0.477 2.753", "H 1.232 1.402 -4.069", "H -0.222 -4.144 1.264"], "the products' complex": ["O -0.888 -0.598 -1.811", "Zr -0.152 1.245 -1.611", "O -0.991 -2.795 -0.152", "O -1.554 2.310 -2.618", "N 0.938 3.330 -0.996", "Zr -0.352 -2.388 1.732", "O 1.036 -0.884 1.909", "O -0.974 1.530 0.297", "O -1.595 -2.903 3.237", "O 1.280 1.247 -3.051", "O -1.693 -0.565 1.542", "O 1.592 0.410 -0.314", "O 0.869 -3.900 1.962", "H -0.676 2.184 0.944", "H -0.921 -1.403 -1.246", "H -1.421 2.738 -3.474", "H 0.349 3.948 -0.431", "H -0.724 -3.617 -0.589", "H 2.270 -0.104 -0.778", "H -2.306 -2.314 3.530", "H 1.215 3.869 -1.820", "H -2.629 -0.711 1.340", "H -1.405 0.289 1.036", "H 2.142 1.679 -3.101", "H 1.384 -0.086 0.538", "H 1.792 3.170 -0.455", "H 1.532 -4.591 2.046", "H 1.881 -1.092 2.335"]}, "notes_on_the_results": {"doubts": ["The highest point of the climb is held point 1, and no saddle, so the barrier is only a rough one."]}, "run_times": ["search by a learned potential (OrbMol-v2) plus a model of solvation (28 atoms): 629 s on 32 vCPUs (Intel Xeon).", "convergence of saddles, with the descents to their ends, by B3LYP-D4 in C-PCM water, in PySCF (28 atoms): 1,276 s on 16 vCPUs (AMD EPYC).", "relaxation of the lowest candidates by B3LYP-D4 in C-PCM water, in PySCF, 4 runs (28 atoms): 255 to 718 s each on 16 vCPUs (AMD EPYC, Intel Xeon).", "search by a learned potential (OrbMol-v2) plus a model of solvation, 10 runs (10 to 28 atoms): 28 to 931 s each on 16 vCPUs (AMD EPYC, Intel Xeon).", "vibrations by B3LYP-D4 in C-PCM water, in PySCF, 6 runs (28 atoms): 673 to 898 s each on 32 vCPUs (AMD EPYC, Intel Xeon).", "def2-TZVPD single points in PySCF, in four functionals in SMD water, and in ωB97M-V also in C-PCM and a vacuum, 6 runs (28 atoms): 743 to 1,028 s each on 8 vCPUs (AMD EPYC, Intel Xeon).", "relaxed scan of a bond by B3LYP-D4 in C-PCM water, in PySCF (28 atoms): 635 s on 16 vCPUs (AMD EPYC).", "relaxation of the lowest candidates by B3LYP-D4 in C-PCM water, in PySCF, 2 runs (16 atoms): 398 to 1,975 s each on 8 vCPUs (AMD EPYC).", "vibrations by B3LYP-D4 in C-PCM water, in PySCF, 2 runs (16 atoms): 328 to 450 s each on 16 vCPUs (AMD EPYC, Intel Xeon).", "def2-TZVPD single points in PySCF, in four functionals in SMD water, and in ωB97M-V also in C-PCM and a vacuum, 6 runs (3 to 16 atoms): 18 to 587 s each on 4 vCPUs (AMD EPYC).", "relaxation of the lowest candidates by B3LYP-D4 in C-PCM water, in PySCF, 4 runs (3 to 12 atoms): 17 to 136 s each on 4 vCPUs (AMD EPYC).", "vibrations by B3LYP-D4 in C-PCM water, in PySCF, 4 runs (3 to 12 atoms): 7 to 235 s each on 4 vCPUs (AMD EPYC, Intel Xeon).", "search by a learned potential (OrbMol-v2) plus a model of solvation, 3 runs (3 to 10 atoms): 10 to 228 s each on 4 vCPUs (AMD EPYC)."]}